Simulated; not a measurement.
{"formula": "Co(IO3)2·4H2O", "space_group": "P2_1/c", "property": "effective masses", "method": {"name": "r²SCAN+rVV10 without spin–orbit coupling or phonons, as the bare bands' conductivity masses, averaged over each edge's carriers at 300 K", "program": "The DFT code and BoltzTraP2 26.3.1"}, "notes": ["A carrier's mass is the harmonic mean over directions.", "The distance to the next band is the least at one k-point, among the states within 0.1 eV of the edge.", "A density-of-states mass is that of one band with both spins which would hold as many carriers.", "The moments are held in their order, which a real crystal may have lost at 300 K. Another order, even of nearly the same energy, can halve or double a heavy mass.", "Values are capped at 50 mₑ. A heavier mass is only rough, and the interpolation's noise can make it far too light.", "Coordinates of k are in the reciprocal axes of the conventional cell.", "The remaining notes are on the crystal's structure and ground state.", "Without a U, the gap in r²SCAN+rVV10 of a compound with moments on an open d shell can be several times too narrow.", "r²SCAN+rVV10 can choose the wrong magnetic order, or give one to a crystal that really has none."], "caution": "Some of these results are doubtful; see the notes after them.", "values": {"electron_mass_mₑ": "over 50", "electron_masses_by_direction_mₑ": {"at 4° from the normal to the ab plane": 49, "at 4° from a": "over 50", "along b": "over 50"}, "electron_density_of_states_mass_mₑ": 15, "effective_density_of_conduction_states_at_300_K_per_cm3": 1.5e+21, "conduction_bottom_at": "zone-boundary point k = (0.5, 0, 0)", "distance_to_the_next_conduction_band_of_its_spin_eV": 0.0, "distance_to_the_conduction_bottom_of_the_other_spin_eV": 0.5, "hole_mass_mₑ": 42, "hole_masses_by_direction_mₑ": {"along a": 38, "along b": 43, "normal to the ab plane": 48}, "hole_density_of_states_mass_mₑ": 18, "effective_density_of_valence_states_at_300_K_per_cm3": 2e+21, "valence_top_at": "zone-boundary point k = (0.5, 0.5, −0.5)", "distance_to_the_next_valence_band_of_its_spin_eV": 0.0, "distance_to_the_valence_top_of_the_other_spin_eV": 0.72}, "structure": {"cell": {"a": 8.325, "b": 6.277, "c": 8.364, "beta": 99.62}, "sites": [["Co", "2a", 0, 0, 0], ["H", "4e", 0.01, 0.1172, 0.3113], ["H", "4e", 0.1598, 0.5101, 0.261], ["H", "4e", 0.2684, 0.613, 0.728], ["H", "4e", 0.2799, 0.7198, 0.5568], ["I", "4e", 0.3399, 0.1854, 0.5339], ["O", "4e", 0.0659, 0.5866, 0.2898], ["O", "4e", 0.1186, 0.2131, 0.4816], ["O", "4e", 0.2412, 0.5937, 0.6099], ["O", "4e", 0.3447, 0.5789, 0.9415], ["O", "4e", 0.3492, 0.1073, 0.744]], "relaxed_in": "r²SCAN+rVV10", "starting_structure": "a measured one from the Crystallography Open Database"}, "ground_state": {"method": "r²SCAN+rVV10", "program": "dft", "energy_above_hull_meV_per_atom": 10, "magnetic_order": "ferromagnetic", "kind_of_order_is_decided_in_this_method": false}, "notes_on_the_results": {"notes": ["Electrons, whose edge lies at the zone-boundary point k = (0.5, 0, 0): 48.9 mₑ at 4° from the normal to the ab plane, 90 at 4° from a and 97 along b, with a harmonic mean of 72. Their density-of-states mass, that of one band with both spins which would hold as many carriers as all their valleys do, is 15.0 mₑ. At the edge's own wavevector, the next band of its spin lies 0.05 eV higher. Among the states within 0.1 eV of the edge, that vertical distance falls to zero. The other spin's edge lies about 0.50 eV higher.", "Two bands of one spin meet at the valence top, to within 5 meV.", "The gap of these bands, 1.95 eV, is well under HSE06's, 4.20, but HSE06 can overstate the gaps of such compounds, so either may be the nearer.", "The remaining notes are on the crystal's structure and ground state.", "Its volume ends 6% smaller than in the measured structure from which it began. The calculation leaves out thermal and zero-point expansion.", "Learned potentials relaxed some other structures of this formula and put them higher, and DFT didn't calculate them, so one may still be lower.", "The magnetic order is undecided, since the lowest states are too close to rank with confidence."], "on_the_method": {"known_error": "We have no test on magnets or on crystals of molecules or on bands as narrow as its electrons' and holes', whose masses depend strongly on the functional, and whose real carriers often hop as small polarons."}}, "run_times": {"this_property": ["r²SCAN+rVV10 single point with band energies, 4 runs (42 atoms, 90 k-points, spin-polarised): from 25 s (bands at 39 k-points) to 2.9 min (bands at 320 k-points) on 16 vCPUs, summing to 5.0 min.", "BoltzTraP2, band interpolation and Boltzmann transport (42 atoms, 7 bands, 185 irreducible k-points): 3 s on 4 vCPUs (AMD EPYC).", "Together these used 80 vCPU-minutes."]}}